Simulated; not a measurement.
{"formula": "Cu4P3Se4", "space_group": "P-1", "property": "effective masses", "method": {"name": "r²SCAN without spin–orbit coupling or phonons, as the bare bands' conductivity masses, averaged over each edge's carriers at 300 K", "program": "The DFT code and BoltzTraP2 26.3.1", "known_error": "In our tests against HSE06 with spin–orbit coupling, r²SCAN's mean masses were 8% off for the electrons of 12 semiconductors and 13% off for the holes of nine, which were mostly too light."}, "notes": ["A carrier's mass is the harmonic mean over directions.", "The distance to the next band is the least at one k-point, among the states within 0.1 eV of the edge.", "Coordinates of k are in the reciprocal axes of the conventional cell.", "The remaining notes are on the crystal's structure and ground state.", "r²SCAN puts Cu's and Ag's filled d levels too high, so such a compound's gap is typically 0.6 to 1.1 eV too narrow, and can close."], "values": {"electron_mass_mₑ": 0.55, "electron_masses_by_direction_mₑ": {"at 46° from the normal to the bc plane": 0.3, "at 35° from the normal to the ac plane": 0.54, "at 17° from c": 3.8}, "electron_density_of_states_mass_mₑ": 1.1, "effective_density_of_conduction_states_at_300_K_per_cm3": 3e+19, "conduction_bottom_at": "near k = (0.54, 0.11, 0.22)", "distance_to_the_next_conduction_band_eV": 0.27, "hole_mass_mₑ": 1.2, "hole_masses_by_direction_mₑ": {"at 27° from the normal to the bc plane": 0.56, "at 31° from the normal to the ab plane": 2.6, "at 40° from c": 3.8}, "hole_density_of_states_mass_mₑ": 2.4, "effective_density_of_valence_states_at_300_K_per_cm3": 9.3e+19, "valence_top_at": "near k = (−0.07, 0.36, 0.43)", "distance_to_the_next_valence_band_eV": 0.19}, "structure": {"cell": {"a": 6.439, "b": 7.077, "c": 10.609, "alpha": 73.28, "beta": 75.19, "gamma": 77.37}, "sites": [["Cu", "2i", 0.1144, 0.0857, 0.0931], ["Cu", "2i", 0.1472, 0.5102, 0.2572], ["Cu", "2i", 0.295, 0.7882, 0.6907], ["Cu", "2i", 0.3739, 0.1213, 0.2552], ["P", "2i", 0.096, 0.0255, 0.5678], ["P", "2i", 0.1527, 0.3932, 0.9779], ["P", "2i", 0.3328, 0.5604, 0.0466], ["Se", "2i", 0.1943, 0.8424, 0.2917], ["Se", "2i", 0.2315, 0.4522, 0.7527], ["Se", "2i", 0.2904, 0.275, 0.4373], ["Se", "2i", 0.2925, 0.878, 0.9089]], "relaxed_in": "r²SCAN", "starting_structure": "a calculated one from the Materials Cloud three-dimensional crystals database, as copied in the data set Massive Atomic Diversity"}, "ground_state": {"method": "r²SCAN", "program": "dft", "energy_above_hull_meV_per_atom": 7, "magnetic_order": "none"}, "run_times": {"this_property": ["r²SCAN single point with band energies, 5 runs (22 atoms, 24 k-points): from 17 s (bands at 71 k-points) to 90 s (bands at 249 k-points) on 16 vCPUs, summing to 4.1 min.", "r²SCAN single point with band energies (22 atoms, 24 k-points, bands at 2 k-points): 27 s on 4 vCPUs (AMD EPYC).", "BoltzTraP2, band interpolation and Boltzmann transport (22 atoms, 5 bands, 565 irreducible k-points): 6 s on 4 vCPUs (Intel Xeon).", "Together these used 68 vCPU-minutes."]}}